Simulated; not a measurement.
{"material": "amorphous Ba₃₄Zr₈Te₅₈ oxide", "nominal_atomic_percent": {"Ba": 12.78, "O": 62.41, "Te": 21.8, "Zr": 3.01}, "how_its_cells_were_made": "The learned potential PET-MAD-S 1.6 cooled 6 melts of about 101 atoms (starting temperature 3400 to 3800 K) at 74 to 84 K/ps, with its pressure corrected to DFT's, to 45% of their starting temperature, and then to 300 K in a few ps. VASP, in r²SCAN+rVV10 without spin, then relaxed each glass's atoms and volume at 0 K. Springs kept the hot anions from pairing. So fast a quench leaves more disorder than a real glass has, and the composition may really crystallise or unmix.", "cell": "Number 5 of 6. One cell's values scatter about the glass's.", "atoms_in_the_cell": {"Ba": 13, "O": 63, "Te": 22, "Zr": 3}, "structure": {"method": "A learned potential's quench, last relaxed in r²SCAN+rVV10 by our DFT code.", "cubic_cell_side_angstrom": 12.273, "positions_angstrom": {"Ba": [[12.05, 7.05, 1.96], [6.79, 0.38, 2.01], [6.37, 4.62, 4.82], [1.39, 0.18, 6.1], [9.35, 3.71, 1.77], [3.89, 1.62, 10.82], [8.43, 9.08, 3.63], [3.81, 7.72, 7.52], [7.0, 4.75, 9.33], [11.67, 5.91, 8.1], [6.39, 10.2, 9.91], [0.44, 3.6, 4.59], [4.08, 8.76, 3.61]], "O": [[5.05, 3.97, 10.98], [10.87, 5.17, 3.36], [7.4, 2.92, 12.21], [9.83, 1.64, 8.61], [4.13, 11.28, 11.27], [8.99, 1.26, 6.17], [2.2, 11.78, 3.72], [9.51, 5.64, 9.67], [4.84, 2.16, 0.96], [9.5, 9.95, 7.95], [6.76, 12.15, 7.72], [11.64, 0.75, 10.35], [11.73, 8.06, 9.87], [2.46, 3.91, 10.58], [1.27, 10.51, 7.81], [8.29, 6.34, 3.96], [9.21, 1.41, 2.94], [8.9, 10.79, 1.66], [4.31, 10.69, 1.79], [4.18, 5.56, 8.94], [11.34, 2.74, 0.23], [1.38, 2.03, 11.77], [2.34, 8.19, 9.73], [9.62, 8.17, 1.31], [11.45, 12.09, 2.65], [4.08, 5.08, 5.97], [9.12, 3.84, 5.06], [6.68, 1.91, 9.46], [1.72, 2.15, 2.68], [0.9, 5.88, 10.35], [0.02, 10.37, 4.67], [1.66, 5.7, 3.47], [11.53, 1.37, 4.82], [11.07, 5.38, 12.13], [11.73, 9.81, 1.13], [7.34, 5.89, 6.97], [11.86, 3.51, 9.7], [6.77, 3.28, 2.57], [6.39, 8.31, 8.09], [2.49, 2.62, 5.88], [4.01, 10.23, 8.49], [10.6, 7.78, 4.15], [3.73, 6.75, 1.86], [7.85, 8.49, 11.37], [11.81, 8.72, 6.94], [1.48, 5.04, 6.95], [5.84, 6.59, 10.94], [11.14, 11.77, 7.33], [6.57, 2.9, 6.87], [6.15, 10.78, 3.91], [2.44, 9.03, 5.63], [8.51, 11.89, 9.6], [6.09, 7.95, 5.34], [7.99, 10.91, 5.87], [1.36, 8.88, 3.07], [2.72, 0.43, 8.7], [1.75, 11.94, 1.18], [5.37, 9.01, 12.17], [8.23, 5.85, 12.17], [11.11, 3.3, 7.02], [5.53, 0.63, 5.64], [1.52, 5.09, 0.79], [6.85, 0.1, 11.65]], "Te": [[8.0, 1.16, 10.66], [9.19, 3.05, 6.76], [11.46, 10.08, 8.25], [5.94, 3.66, 0.9], [10.23, 0.31, 4.04], [3.77, 5.34, 10.73], [9.9, 9.8, 0.45], [6.1, 11.03, 5.76], [3.03, 3.99, 7.06], [3.75, 9.94, 0.21], [5.67, 1.43, 7.52], [0.69, 8.64, 5.09], [9.79, 6.55, 11.27], [9.96, 6.07, 4.73], [2.47, 10.93, 9.24], [2.85, 0.73, 2.4], [11.68, 1.94, 8.68], [2.86, 5.14, 2.18], [12.11, 1.05, 12.19], [0.98, 7.69, 10.86], [6.72, 7.38, 0.08], [7.42, 7.73, 6.68]], "Zr": [[9.01, 11.89, 7.6], [0.63, 10.74, 2.61], [0.57, 4.09, 11.48]]}}, "density": {"method": "The volume that VASP's r²SCAN+rVV10 gave after the learned potential's quench.", "known_error": "It was 4% from the measured density (root mean square) in 45 oxide glasses and dense films.", "g_per_cm3": 5.28}, "thermal_conductivity": {"method": "Calculated by the harmonic theory of Allen and Feldman, in r²SCAN+rVV10 without spin, by our plane-wave PAW DFT code. That relaxed the cell's atoms again at its volume, to 0.003 eV/Å, and found its force constants by perturbation theory, at 500 eV and Γ. They were interpolated to 4×4×4 wavevectors, with the long-ranged forces of the Born charges. A mode's diffusivity sums its couplings to the others by the heat flux, and we gave that sum's delta function a Gaussian's standard deviation of 0.75 meV, which is four spacings of the lower half of the modes. The modes have Bose–Einstein statistics, and the structure is frozen at every temperature. Anharmonicity, the long free paths of sound waves, any electrons' heat and a film's interfaces are left out.", "known_error": "It usually reads low, and it failed its check on films. For about 55 bulk oxide glasses at room temperature, it gave a median 0.8 of the measured value, and 0.65 to 1.1 for eight in ten. About a quarter of those were measured as diffusivities, which we multiplied by our own heat capacities. For 19 oxide and nitride films the median was 0.8 too, but that range was 0.5 to 1.6, and it predicted the changes between one laboratory's films no better than assuming none. In–Zn and In–Ga–Zn oxides read 0.45 to 0.75, and no oxide of Hf or Zr could be checked. Other temperatures are nearly unchecked, and the cold values can be much lower still, as Si₃N₄'s was at 100 K.", "at_300_k_w_per_m_k": 0.374, "along_x_y_and_z_at_300_k_w_per_m_k": [0.38, 0.36, 0.382], "by_temperature_w_per_m_k": {"100 K": 0.258, "150 K": 0.305, "200 K": 0.336, "250 K": 0.358, "300 K": 0.374, "400 K": 0.394, "500 K": 0.406, "600 K": 0.413}}, "dielectric_response": {"method": "Perturbation theory in r²SCAN+rVV10 by our DFT code, on a shifted 2×2×2 mesh, with the ions' part from the harmonic modes at Γ. One soft mode can dominate that part in a cell.", "known_error": "These weren't themselves checked against measurements. In 356 oxide cells both constants were a median 2% above those of a method in VASP, whose static constant erred by about 25% against measured oxides. That one was 1.6 to 1.8 times too high for five of nine films with much La or Zr, and only 0.4 to 0.6 of the four highest measured constants, those of Nb₂O₅, SrTa₂O₆, LaLuO₃ and a bismuth borate.", "electronic_dielectric_constant": 3.73, "static_dielectric_constant": 14.2, "mean_born_charges_e": {"Ba": 2.81, "O": -1.99, "Te": 3.36, "Zr": 4.97}}, "run_times": ["r²SCAN+rVV10 relaxation, perturbation theory with a field and Allen–Feldman sums in our DFT code (101 atoms): 879 s on 16 vCPUs (AMD EPYC)."]}